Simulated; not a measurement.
{"title": "A matched pair for the selective deposition of W: WF₆, with SiMe₂(NMe₂)₂ as the inhibitor, on W(110) and on SiO₂", "precursor": "WF₆ [tungsten hexafluoride]", "inhibitor": "SiMe₂(NMe₂)₂ [bis(dimethylamino)dimethylsilane]", "co-reactant": "H₂ [hydrogen]", "series": ["Selective deposition: each precursor, after SiMe₂(NMe₂)₂ [bis(dimethylamino)dimethylsilane], on two surfaces. The first is bare W(110), and the second is amorphous SiO₂ with 4.1 OH per nm²", "Selective deposition: WF₆ [tungsten hexafluoride], after each inhibitor, on two surfaces. The first is bare W(110), and the second is amorphous SiO₂ with 4.1 OH per nm²"], "method": "Plane-wave PAW DFT, on periodic slabs. Learned potentials quenched any glass and proposed the poses and paths, and r²SCAN+rVV10 refined the lowest, so it gives the structures, bond lengths and charges. The other functionals' energies are single points on those structures, with hybrids only where the slab has a gap. A lower pose or path may exist, and only a few sorts of first reaction were searched. On a layer those were up to three sorts at what is left of the surface, and one attack on the inhibitor.", "known_errors": "Such calculations failed our test of whether they predict a measured selectivity. A kinetic rule, which we fixed beforehand, turned their energies into a call of growth on one surface, on the other, or with no selectivity. It was right for 22 of 50 published cases (44%), where always saying “no selectivity” is right for 25. Of the 25 selective cases it got 6 and had 3 backwards, and it called 9 of the other 25 selective. Where all the functionals agreed it was right for 19 of 38. On 24 further cases it got 11, as does that same guess. This tests the slabs, the energies and that rule together, and says nothing of any one energy's accuracy. The simpler comparisons of rates that are given here weren't tested themselves, and neither they nor the methods' agreement should be read as a forecast of whether or where a film grows. Each surface is one small, ideal patch, which is taken to stay as it is. A rate is that of the most reactive site that was found, however scarce, so a face with few such sites can seem as reactive as one with many. Steps, grain boundaries, dirt, later reactions, the precursor's decomposition in the gas and the growth of nuclei are left out, so a ratio of first steps' rates isn't a film's selectivity. This method's transition states missed our check against measurements: r²SCAN+rVV10 put 18 of 19, mostly of small molecules on silicon and metals, lower against the gas than experiments do, and was off by 0.38 eV on average (76% of their mean size, or 3.7 decades in a rate at 250 °C), and rev-vdW-DF2 by 0.30 eV (59%). A second check judged r²SCAN+rVV10's mean errors by pass marks that we fixed beforehand. Its measurements are mostly of small molecules, and its desorptions mostly of weakly bound ones, near 200 K. The 55 free-energy barriers to desorption from metals were 22% off, mostly too high, which passes, but is no better than guessing one value for all (rev-vdW-DF2 was 30% off, mostly too low, and misses). Without Au and Ag r²SCAN+rVV10's error is 32%, which would miss. The 31 on bare oxides and graphite were 18% off, which passes (rev-vdW-DF2 was 29% off, and misses). The 20 prefactors of desorption were 1.5 decades off, mostly too high, which only just passes, but is no better than guessing one value for all. The 16 free-energy barriers to a first reaction on metals were 26% off, mostly too low, which misses (rev-vdW-DF2 was 26% off, mostly too low, and misses). The 14 free-energy barriers to a layer's decomposition on metals were 51% off, mostly too high, which misses, and is no better than guessing one value for all (rev-vdW-DF2 was 50% off, and misses). The worst was four times too high, in a perfect layer that left its fragments no free site, and 3 more layers gave no value. The 10 chances that a precursor reacts at a collision were 4.2 decades off, too high in 8, which misses, and is no better than guessing one value for all (rev-vdW-DF2 was 4.0 decades off, too high in 8, and misses). About half of those references are our estimates from the dose that saturates a face, whereas the calculation is for its best site. The 12 chances that H₂ or CH₄ reacts at a collision with a metal were 1.6 decades off, too high in 12, which passes (rev-vdW-DF2 was 1.0 decades off, too high in 10, and passes). The 43 full layers' densities were 27% off, which misses. On metals the outcome was right for 42 of 43 molecules that react on heating, and 18 of 27 that leave whole, which misses. Another 5 of its slowest cases hadn't ended. No rate was checked for a precursor of Mo, Ru or Hf, on a native oxide, or for any precursor on a layer. The SiO₂ slab isn't in its lowest form. The values here count from the slab as it was prepared, unless they say otherwise.", "definitions": "Energies are electronic ones, in eV, with no zero-point term. A binding energy, a top and a reaction energy count from the surface and the molecule apart, and are negative where they lie lower. A reaction's top is its highest saddle, or what stands in for one, and its products may lie higher still. Its barrier is that top above the whole molecule's bound state, as it's given. No barrier was searched between that state and the gas or a path's start, so the desorption barrier is taken as the binding's size. A reaction's values are those of the site where its path was followed, and its product may lie lower at another. A table of the fastest reaction's rates takes each method's own fastest at each temperature. But on a layer each reaction's way in from the gas was followed too, and gives the top where it's the harder step. A layer's loss counts from the intact layer, with any co-reactant apart. It's that of one of the better-held molecules, so a weaker one may go sooner, and the last ones later. A method that has no value for it is given r²SCAN+rVV10's in the fates. Those and the uptakes are a freshly dosed layer's, before any co-reactant. A star marks what is bound to the surface, and ·H a molecule or ligand that has taken up a hydrogen.", "rates": {"about": "Rates are by transition-state theory, from each named method's energies on r²SCAN+rVV10's structures, with a value for each temperature. The spread is the range of the methods' logarithms. rev-vdW-DF2 and optB88-vdW are close kin, so their agreement shows little. Gases are ideal, with their translation, rigid rotation, symmetry number and spin. Calculated vibrations are r²SCAN+rVV10's harmonic ones, of the whole molecule and of the surface's light atoms that it engages. A small imaginary one counts as real, and any under 50 cm⁻¹ is raised to that. Vibrations from the clean face are r²SCAN+rVV10's harmonic ones for the same sort of state without the inhibitor, so they leave out any entropy that crowding takes. Estimated vibrations come from a rule of ours, which turns a gas's rigid motions into soft vibrations and is fitted to calculated ones, so their prefactors are only typical ones. On 919 calculated states, most of them outside that fit, it misses the free energy's thermal part by 12% on average (about 13-fold in a rate at 280 °C), and by far more with bulky ligands, so it's shifted to match a like calculated state where there is one. Every site is taken to cover 0.2 nm², to match the calculated one, to ignore its neighbours and to trap each molecule that strikes it while it's empty. Desorption follows from that by detailed balance. “At once” marks a constant over kT/h, about 10¹³ s⁻¹, where this theory fails and no spread is given. A reaction's rate is how fast an unreacted site is converted for good, if that were its only reaction. A product can fall back until its by-product leaves, or until a further step uses it up, which is assumed to take a second. Only the time that a site spends unreacted is counted, so a rate can exceed that step's. A reaction with no barrier, whose product lies below the bound molecule, is taken straight from the gas, with no wait as that molecule, so its rate is an upper limit. A layer's group that leaves as a molecule counts as lost only once it's in the gas. An H atom that splits off an arriving molecule on a metal is assumed not to return. The rate includes the wait for a molecule, so it can't exceed the collisions, and methods that all reach that limit may still differ on the barrier. Tunnelling, other conformers and a weakly bound molecule's free gliding are left out, so the spread isn't the whole error. These are single steps on an ideal face, and not rates of growth.", "celsius": [250, 400, 550], "pressures_Pa": {"precursor": 10, "inhibitor": 100, "co-reactant": 100}}, "surfaces": {"W(110)": {"is": "bare W(110)", "work_function_eV": {"r²SCAN+rVV10": 4.99}}, "SiO₂": {"is": "amorphous SiO₂ with 4.1 OH per nm²", "note": "This is one patch of 1.5 nm² of one glass, whose sites differ from each other and from other patches'. It has strained small rings, and hollows about 5 Å deep.", "slab's_band_edges_from_the_vacuum_eV": {"r²SCAN+rVV10": {"highest_filled": -8.15, "lowest_empty": -1.93}, "HSE06-D3(BJ)": {"highest_filled": -9.09, "lowest_empty": -1.75}}}}, "precursor_on_the_clean_surfaces": {"W(110)": {"cell": "1.13 nm², 64 atoms before the gas, 3×3 k-points and 570 eV", "doubts": ["Some of these results are doubtful; see the notes after them."], "whole_molecule": {"held_by": "3 bonds between its F and the face's W and 3 bonds between its W and the face's W", "shortest_distances_Å": {"its F to the face's W": 2.09, "its W to the face's W": 2.84}, "its_most_stretched_bond": "W–F, by 12%", "bader_charge_of_the_bound_molecule_e": -1.28, "binding_energy_eV": {"r²SCAN+rVV10": -2.19, "rev-vdW-DF2": -1.66, "optB88-vdW": -1.75, "spread": "0.53 eV (24%)"}, "vibrations": "calculated", "desorption": {"log10_prefactor_per_second_at_400_C": 16.7, "log10_rate_constant_per_second": {"r²SCAN+rVV10": [-3.2, 1.3, 4.1], "rev-vdW-DF2": [2.0, 5.3, 7.4], "optB88-vdW": [1.1, 4.6, 6.8], "spread": [5.2, 4.0, 3.3]}}}, "fastest_reaction_by_r²SCAN+rVV10_at_400_C": {"equation": "WF₆ → WF₅* + F* (one of its paths)", "sort": "scission of its W–F bond", "lengths_at_its_top_Å": {"W–F, parting": 2.1}, "bader_charge_of_the_gas's_atoms_at_its_end_e": -2.07, "barrier_eV": {"r²SCAN+rVV10": 0.09, "rev-vdW-DF2": 0.08, "optB88-vdW": 0.1, "spread": "0.02 eV"}, "top_eV": {"r²SCAN+rVV10": -2.1, "rev-vdW-DF2": -1.57, "optB88-vdW": -1.65, "spread": "0.53 eV (25%)"}, "vibrations": "calculated", "log10_prefactor_per_second_at_400_C": 12.3}, "other_reactions": [{"equation": "WF₆ → WF₅* + F* (one of its paths)", "r²SCAN+rVV10": {"top_eV": -0.51}, "notes_on_the_results": {"doubts": ["At 400 °C its product mostly falls back."]}}], "notes_on_the_results": {"doubts": ["The search for poses also met a reacted state (WF₆ → WF₄* + F* + F*) at about -4.1 eV in r²SCAN+rVV10, below the bound molecule and every product on the surface that is given. No path to it is given, so the molecule may be held more firmly than these values and rates suggest."]}}, "SiO₂": {"cell": "1.45 nm², 101 atoms before the gas, 1×1 k-points and 570 eV", "whole_molecule": {"held_by": "1 hydrogen bond between its F and the face's H", "shortest_distances_Å": {"its F to the face's H": 2.2}, "bader_charge_of_the_bound_molecule_e": -0.03, "binding_energy_eV": {"r²SCAN+rVV10": -0.57, "rev-vdW-DF2": -0.43, "optB88-vdW": -0.65, "HSE06-D3(BJ)": -0.63, "ωB97M-V": -0.55, "spread": "0.22 eV (39%)"}, "vibrations": "calculated", "desorption": {"log10_prefactor_per_second_at_400_C": 15.4, "log10_rate_constant_per_second": {"r²SCAN+rVV10": [11.3, 12.2, 12.8], "rev-vdW-DF2": [12.6, "at once", "at once"], "optB88-vdW": [10.4, 11.6, 12.2], "HSE06-D3(BJ)": [10.6, 11.7, 12.4], "ωB97M-V": [11.5, 12.4, 12.9], "spread": [2.2, null, null]}}}, "fastest_reaction_by_r²SCAN+rVV10_at_400_C": {"equation": "O–H* + WF₆ → O–WF₅* + HF", "sort": "exchange of its F with the face's O–H", "lengths_at_its_top_Å": {"O–H, parting": 1.03, "H–F, forming": 1.39, "W–O, forming": 2.04}, "barrier_eV": {"r²SCAN+rVV10": 0.52, "rev-vdW-DF2": 0.63, "optB88-vdW": 0.76, "HSE06-D3(BJ)": 0.72, "ωB97M-V": 0.64, "spread": "0.24 eV (46%)"}, "top_eV": {"r²SCAN+rVV10": -0.05, "rev-vdW-DF2": 0.2, "optB88-vdW": 0.11, "HSE06-D3(BJ)": 0.09, "ωB97M-V": 0.09, "spread": "0.25 eV"}, "reaction_energy_with_the_by_product_in_the_gas_eV": {"r²SCAN+rVV10": 0.13, "rev-vdW-DF2": 0.19, "optB88-vdW": 0.09, "HSE06-D3(BJ)": 0.04, "ωB97M-V": 0.08, "spread": "0.15 eV (115%)"}, "the_same_with_the_product_settled_to_a_lower_form_which_the_rates_do_not_use_eV": {"r²SCAN+rVV10": 0.02, "rev-vdW-DF2": 0.12, "optB88-vdW": 0.0, "HSE06-D3(BJ)": -0.03, "ωB97M-V": -0.05, "spread": "0.17 eV"}, "desorption_barrier_of_the_by_product_eV": {"r²SCAN+rVV10": 0.49, "rev-vdW-DF2": 0.43, "optB88-vdW": 0.45, "HSE06-D3(BJ)": 0.42, "ωB97M-V": 0.4, "spread": "0.09 eV (18%)"}, "vibrations": "calculated", "log10_prefactor_per_second_at_400_C": 10.5}, "other_reactions": [{"equation": "WF₆ → WF₅* + F*, opening one of the face's Si–O bonds", "r²SCAN+rVV10": {"top_eV": 0.28}, "notes_on_the_results": {"doubts": ["At 400 °C its product mostly falls back."]}}]}}, "inhibitor_on_the_clean_surfaces": {"W(110)": {"cell": "1.13 nm², 64 atoms before the gas, 3×3 k-points and 510 eV", "whole_molecule": {"held_by": "2 bonds between its N and the face's W", "shortest_distances_Å": {"its N to the face's W": 2.38}, "its_most_stretched_bond": "Si–N, by 5%", "bader_charge_of_the_bound_molecule_e": -0.11, "binding_energy_eV": {"r²SCAN+rVV10": -1.95, "rev-vdW-DF2": -1.6, "optB88-vdW": -1.61, "spread": "0.35 eV (18%)"}, "vibrations": "calculated", "desorption": {"log10_prefactor_per_second_at_400_C": 20.6, "log10_rate_constant_per_second": {"r²SCAN+rVV10": [2.9, 6.9, 9.3], "rev-vdW-DF2": [6.2, 9.4, 11.4], "optB88-vdW": [6.1, 9.4, 11.4], "spread": [3.3, 2.5, 2.1]}}}, "fastest_reaction_by_r²SCAN+rVV10_at_400_C": {"equation": "SiMe₂(NMe₂)₂ → C₆H₁₇N₂Si* + H*, by C–H scission", "doubts": ["Some of these results are doubtful; see the notes after them."], "sort": "scission of one of its C–H bonds", "lengths_at_its_top_Å": {"C–H, parting": 1.41}, "bader_charge_of_the_gas's_atoms_at_its_end_e": -0.96, "barrier_eV": {"r²SCAN+rVV10": 0.21, "rev-vdW-DF2": 0.23, "optB88-vdW": 0.34, "spread": "0.13 eV (62%)"}, "top_eV": {"r²SCAN+rVV10": -1.74, "rev-vdW-DF2": -1.37, "optB88-vdW": -1.27, "spread": "0.47 eV (27%)"}, "vibrations": "calculated and estimated", "log10_prefactor_per_second_at_400_C": 12.5, "notes_on_the_results": {"doubts": ["By r²SCAN+rVV10 at 400 °C its H could return within a second, so its rate holds only if that H is carried off."]}}, "log10_rate_of_the_fastest_reaction_per_site_per_second": {"r²SCAN+rVV10": [5.3, 5.2, 5.2], "rev-vdW-DF2": [5.3, 5.2, 5.0], "optB88-vdW": [5.3, 5.2, 4.7], "spread": [0.0, 0.0, 0.5]}, "other_reactions": [{"equation": "SiMe₂(NMe₂)₂ → SiMe₂(NMe₂)* + NMe₂*", "doubts": ["Some of these results are doubtful; see the notes after them."], "r²SCAN+rVV10": {"top_eV": -1.76}, "notes_on_the_results": {"doubts": ["On its path the molecule comes near its periodic image, so the values include that contact.", "Its reaction energy is that of a lower form of the product, to which no way was calculated."]}}]}, "SiO₂": {"cell": "1.45 nm², 101 atoms before the gas, 1×1 k-points and 540 eV", "whole_molecule": {"held_by": "2 hydrogen bonds between its N and the face's H", "shortest_distances_Å": {"its N to the face's H": 1.6}, "bader_charge_of_the_bound_molecule_e": 0.17, "binding_energy_eV": {"r²SCAN+rVV10": -1.3, "rev-vdW-DF2": -1.23, "optB88-vdW": -1.45, "HSE06-D3(BJ)": -1.28, "ωB97M-V": -1.21, "spread": "0.24 eV (18%)"}, "vibrations": "calculated", "desorption": {"log10_prefactor_per_second_at_400_C": 20.0, "log10_rate_constant_per_second": {"r²SCAN+rVV10": [8.5, 11.1, 12.7], "rev-vdW-DF2": [9.1, 11.5, 13.1], "optB88-vdW": [7.0, 9.9, 11.8], "HSE06-D3(BJ)": [8.6, 11.2, 12.8], "ωB97M-V": [9.3, 11.7, 13.2], "spread": [2.3, 1.8, 1.4]}}}, "fastest_reaction_by_r²SCAN+rVV10_at_400_C": {"equation": "O–H* + SiMe₂(NMe₂)₂ → O–SiMe₂(NMe₂)* + HNMe₂", "sort": "exchange of its NMe₂ with the face's O–H", "lengths_at_its_top_Å": {"O–H, parting": 1.95, "H–N, forming": 1.02, "Si–O, forming": 2.2}, "barrier_eV": {"r²SCAN+rVV10": 0.5, "rev-vdW-DF2": 0.55, "optB88-vdW": 0.45, "HSE06-D3(BJ)": 0.6, "ωB97M-V": 0.35, "spread": "0.25 eV (50%)"}, "top_eV": {"r²SCAN+rVV10": -0.8, "rev-vdW-DF2": -0.68, "optB88-vdW": -0.99, "HSE06-D3(BJ)": -0.69, "ωB97M-V": -0.86, "spread": "0.31 eV (39%)"}, "desorption_barrier_of_the_by_product_eV": {"r²SCAN+rVV10": 0.41, "rev-vdW-DF2": 0.37, "optB88-vdW": 0.54, "HSE06-D3(BJ)": 0.41, "ωB97M-V": 0.45, "spread": "0.17 eV (41%)"}, "vibrations": "calculated", "log10_prefactor_per_second_at_400_C": 11.3}, "log10_rate_of_the_fastest_reaction_per_site_per_second": {"r²SCAN+rVV10": [2.3, 1.0, 0.1], "rev-vdW-DF2": [1.2, 0.1, -0.6], "optB88-vdW": [4.1, 2.4, 1.3], "HSE06-D3(BJ)": [1.2, 0.1, -0.6], "ωB97M-V": [2.9, 1.4, 0.5], "spread": [2.9, 2.3, 1.9]}}}, "inhibitor_layers": {"W(110)": {"form": "a layer of SiC₄H₁₂N and C₂H₆N from SiMe₂(NMe₂)₂, held by Si–W and N–W bonds (SiMe₂(NMe₂)₂ → SiC₄H₁₂N* + C₂H₆N*)", "molecules_in_the_cell": 2, "molecules_per_nm2": 1.3, "height_Å": 4.6, "bonds_to_the_face_of_its_largest_fragment": {"Si–W": {"for_each_molecule": 2.0, "mean_Å": 2.73}, "N–W": {"for_each_molecule": 1.0, "mean_Å": 2.28}}, "share_of_the_face_hidden_from_above": 0.83, "widest_opening_from_above_Å": 2.0, "widest_opening_with_one_missing_Å": 6.2, "energy_of_adding_the_first_eV": {"r²SCAN+rVV10": -3.34, "rev-vdW-DF2": -3.0, "optB88-vdW": -2.93, "spread": "0.41 eV (12%)"}, "loss_by_heat": {"equation": "C₄H₁₂NSi* → CH₃* + C₃H₉NSi*", "doubts": ["Only the scission of one of each molecule's Si–C bonds was searched. Its other bonds may part far sooner.", "Some of these results are doubtful; see the notes after them."], "top_eV": {"r²SCAN+rVV10": 0.74, "rev-vdW-DF2": 0.73, "optB88-vdW": 0.76, "spread": "0.03 eV (4%)"}, "reaction_energy_eV": {"r²SCAN+rVV10": 0.48, "rev-vdW-DF2": 0.46, "optB88-vdW": 0.49, "spread": "0.03 eV (6%)"}, "vibrations": "calculated and estimated", "log10_rate_of_crossing_its_top_per_molecule_per_second": {"r²SCAN+rVV10": [5.9, 7.4, 8.4], "rev-vdW-DF2": [6.0, 7.5, 8.5], "optB88-vdW": [5.7, 7.3, 8.4], "spread": [0.3, 0.2, 0.1]}, "notes_on_the_results": {"doubts": ["By r²SCAN+rVV10 at 400 °C its product mostly falls back, so its rate of crossing is an upper limit on its decomposing by this path.", "In C₄H₁₂NSi* → CH₃* + C₃H₉NSi* nothing was followed to the gas. Its products lie where the path ended, which may be far above their lowest places. So the molecule may decompose nearly as fast as it crosses that top."]}}}, "SiO₂": {"form": "a layer of SiC₄H₁₂N from SiMe₂(NMe₂)₂, held by Si–O bonds, in place of some of the face's H (SiMe₂(NMe₂)₂ + H* → SiC₄H₁₂N* + C₂H₇N)", "molecules_in_the_cell": 3, "molecules_per_nm2": 2.1, "height_Å": 3.8, "bonds_to_the_face": {"Si–O": {"for_each_molecule": 1.0, "mean_Å": 1.68}}, "share_of_the_face_hidden_from_above": 0.74, "widest_opening_from_above_Å": 4.0, "widest_opening_with_one_missing_Å": 6.1, "face's_protons_left_in_the_cell": {"O–H": 3}, "energy_of_adding_the_first_eV": {"r²SCAN+rVV10": -1.47, "rev-vdW-DF2": -1.4, "optB88-vdW": -1.56, "HSE06-D3(BJ)": -1.49, "ωB97M-V": -1.41, "spread": "0.16 eV (11%)"}, "loss_by_heat": {"equation": "C₄H₁₂NOSi* + H* → C₄H₁₃NOSi", "doubts": ["Some of these results are doubtful; see the notes after them."], "top_eV": {"r²SCAN+rVV10": 2.06, "rev-vdW-DF2": 1.89, "optB88-vdW": 1.96, "HSE06-D3(BJ)": 2.03, "ωB97M-V": 2.03, "spread": "0.17 eV (8%)"}, "reaction_energy_with_the_by_product_in_the_gas_eV": {"r²SCAN+rVV10": 2.52, "rev-vdW-DF2": 2.26, "optB88-vdW": 2.59, "HSE06-D3(BJ)": 2.54, "ωB97M-V": 2.56, "spread": "0.33 eV (13%)"}, "vibrations": "calculated", "log10_rate_per_molecule_per_second": {"r²SCAN+rVV10": [-6.6, -2.2, 0.6], "rev-vdW-DF2": [-4.9, -0.9, 1.7], "optB88-vdW": [-5.7, -1.5, 1.2], "HSE06-D3(BJ)": [-6.3, -2.0, 0.8], "ωB97M-V": [-6.3, -1.9, 0.8], "spread": [1.7, 1.3, 1.1]}, "notes_on_the_results": {"doubts": ["Another proposed path, which might be lower, came to nothing in DFT.", "A path with a saddle 0.22 eV lower was passed over, for its poorer product or its other stages.", "The layer is crowded, in that its weakest molecule gains 0.5 eV less than a lone one in r²SCAN+rVV10. Any one molecule's loss can relieve that, so a fast loss may only thin the layer."]}}, "loss_by_H₂": {"equation": "C₄H₁₂NSi* + H₂ → C₄H₁₃NSi + H*", "doubts": ["Some of these results are doubtful; see the notes after them."], "top_eV": {"r²SCAN+rVV10": 2.58, "rev-vdW-DF2": 2.46, "optB88-vdW": 2.59, "HSE06-D3(BJ)": 2.54, "ωB97M-V": 2.76, "spread": "0.30 eV (12%)"}, "reaction_energy_with_the_by_product_in_the_gas_eV": {"r²SCAN+rVV10": 1.38, "rev-vdW-DF2": 1.21, "optB88-vdW": 1.52, "HSE06-D3(BJ)": 1.34, "ωB97M-V": 1.49, "spread": "0.31 eV (22%)"}, "vibrations": "calculated", "log10_rate_per_molecule_per_second": {"r²SCAN+rVV10": [-21.8, -16.1, -12.6], "rev-vdW-DF2": [-20.7, -15.3, -11.9], "optB88-vdW": [-21.9, -16.3, -12.7], "HSE06-D3(BJ)": [-21.4, -15.9, -12.3], "ωB97M-V": [-23.6, -17.5, -13.7], "spread": [2.9, 2.2, 1.8]}, "notes_on_the_results": {"doubts": ["The layer is crowded, in that its weakest molecule gains 0.5 eV less than a lone one in r²SCAN+rVV10. Any one molecule's loss can relieve that, so a fast loss may only thin the layer."]}}}}, "precursor_on_a_full_layer": {"W(110)": {"note": "These take the layer as given, though r²SCAN+rVV10 doesn't show it to stay at 250 or 400 or 550 °C.", "cell": "1.48 nm², with 138 atoms in the slab and its layer, 2×2 k-points and a cutoff of 570 eV", "doubts": ["Some of these results are doubtful; see the notes after them."], "not_searched": ["The clean face's reaction WF₆ → WF₅* + F* wasn't searched here."], "whole_molecule": {"held_by": "bonding of its W to the face's W and bonding of its F to the face's W", "shortest_distances_Å": {"its F to the face's W": 2.05, "its W to the face's W": 2.77}, "height_of_its_W_above_the_undisturbed_layer's_highest_heavy_atom_Å": -1.3, "bader_charge_of_the_bound_molecule_e": -1.88, "binding_energy_eV": {"r²SCAN+rVV10": -1.24, "rev-vdW-DF2": -0.54, "optB88-vdW": -0.61, "spread": "0.70 eV (56%)"}, "vibrations": "estimated", "desorption": {"log10_prefactor_per_second_at_400_C": 17.7, "log10_rate_constant_per_second": {"r²SCAN+rVV10": [6.4, 9.0, 10.5], "rev-vdW-DF2": ["at once", "at once", "at once"], "optB88-vdW": [12.5, "at once", "at once"]}}}, "fastest_reaction_by_r²SCAN+rVV10_at_400_C": {"equation": "[C₂H₆N]* + WF₆ → F* + [C₂H₆N]WF₅, where the inhibitor's group is in square brackets", "doubts": ["Some of these results are doubtful; see the notes after them."], "sort": "an attack at the N that anchors the inhibitor, with a ligand going to the face's W", "lengths_at_its_top_Å": {"W–F, parting": 2.01, "W–N, forming": 3.07}, "barrier_eV": {"r²SCAN+rVV10": 0.29, "rev-vdW-DF2": 0.25, "optB88-vdW": 0.3, "spread": "0.05 eV (17%)"}, "reaction_energy_with_the_by_product_in_the_gas_eV": {"r²SCAN+rVV10": -0.08, "rev-vdW-DF2": -0.08, "optB88-vdW": -0.09, "spread": "0.01 eV"}, "vibrations": "estimated", "log10_prefactor_per_second_at_400_C": 13.3, "notes_on_the_results": {"doubts": ["Its saddle wasn't followed down to the reactants and the products.", "The surface without what leaves was built afresh from the undisturbed layer, which gave a lower form than the search's own. No path to that form was searched.", "Other bonds changed too, or an inhibitor was pushed up, and the energies include that."]}}, "log10_rate_of_the_fastest_reaction_per_site_per_second": {"r²SCAN+rVV10": [4.1, 4.1, 3.9], "rev-vdW-DF2": [1.2, 0.8, 0.5], "optB88-vdW": [1.4, 0.9, 0.7], "spread": [2.9, 3.3, 3.4]}, "other_reactions": [{"doubts": ["Some of these results are doubtful; see the notes after them."], "r²SCAN+rVV10": {"reaction_energy_eV": -3.75}, "notes_on_the_results": {"doubts": ["Its top is a constrained structure, and no saddle.", "Its top is a structure with the whole precursor held where its way in between the inhibitors was hardest in the learned potential. That top, and so the barrier, are those of getting in between the inhibitors, and not of the change in bonds.", "The search moved inhibitors by up to 2.4 Å across the face, and the energies include that. No barrier to those moves was calculated, so the layer may block more than this shows.", "Other bonds changed too, or an inhibitor was pushed up, and the energies include that."]}}], "notes_on_the_results": {"doubts": ["The search moved inhibitors by up to 2.3 Å across the face, and the energies include that. No barrier to those moves was calculated, so the layer may block more than this shows."]}}, "SiO₂": {"note": "These take the layer as given, though r²SCAN+rVV10 doesn't show it to stay at 550 °C.", "cell": "1.45 nm², with 152 atoms in the slab and its layer, 1×1 k-points and a cutoff of 570 eV", "whole_molecule": {"held_by": "no bond or hydrogen bond, going by distances", "shortest_distances_Å": {"its F to the face's Si": 3.15}, "height_of_its_W_above_the_undisturbed_layer's_highest_heavy_atom_Å": 0.1, "bader_charge_of_the_bound_molecule_e": -0.08, "binding_energy_eV": {"r²SCAN+rVV10": -0.44, "rev-vdW-DF2": -0.36, "optB88-vdW": -0.57, "HSE06-D3(BJ)": -0.46, "spread": "0.21 eV (48%)"}, "vibrations": "estimated", "desorption": {"log10_rate_constant_per_second": {"r²SCAN+rVV10": [12.7, "at once", "at once"], "rev-vdW-DF2": ["at once", "at once", "at once"], "optB88-vdW": [11.3, 12.3, 12.8], "HSE06-D3(BJ)": [12.4, 13.1, "at once"]}}}, "fastest_reaction_by_r²SCAN+rVV10_at_400_C": {"equation": "O–H* + WF₆ → O–WF₅* + HF", "sort": "exchange of its F with the face's O–H", "lengths_at_its_top_Å": {"O–H, parting": 1.18, "H–F, forming": 1.19, "W–O, forming": 1.98}, "barrier_eV": {"r²SCAN+rVV10": 1.04, "rev-vdW-DF2": 1.38, "optB88-vdW": 1.36, "HSE06-D3(BJ)": 1.37, "spread": "0.34 eV (33%)"}, "reaction_energy_with_the_by_product_in_the_gas_eV": {"r²SCAN+rVV10": 0.17, "rev-vdW-DF2": 0.42, "optB88-vdW": 0.24, "HSE06-D3(BJ)": 0.33, "spread": "0.25 eV (147%)"}, "desorption_barrier_of_the_by_product_eV": {"r²SCAN+rVV10": 0.19, "rev-vdW-DF2": 0.04, "optB88-vdW": 0.1, "HSE06-D3(BJ)": 0.03, "spread": "0.16 eV (84%)"}, "vibrations": "calculated and from the clean face and estimated", "log10_prefactor_per_second_at_400_C": 10.5}, "log10_rate_of_the_fastest_reaction_per_site_per_second": {"r²SCAN+rVV10": [-7.3, -6.0, -5.1], "rev-vdW-DF2": [-11.3, -9.1, -7.6], "optB88-vdW": [-9.1, -7.4, -6.2], "HSE06-D3(BJ)": [-10.3, -8.3, -7.0], "spread": [4.0, 3.1, 2.5]}, "other_reactions": [{"equation": "WF₆ → WF₅* + F*", "doubts": ["Some of these results are doubtful; see the notes after them."], "r²SCAN+rVV10": {"reaction_energy_eV": -0.7}, "notes_on_the_results": {"doubts": ["Its saddle wasn't followed down to the reactants and the products.", "Its product is a neutral WHOF₅ with no bond to the face or the layer, which could desorb. That wasn't calculated, so its rate isn't that of anything's staying, and leaves out any escape before that product falls back.", "The search drew one of the face's own O atoms 2.0 Å up in the products, and the energies include that. No barrier to that was calculated."]}}, {"equation": "O–[C₄H₁₂NSi]* + WF₆ → O–WF₅* + [C₄H₁₂NSi]F, where the inhibitor's group is in square brackets", "r²SCAN+rVV10": {"reaction_energy_with_the_by_product_in_the_gas_eV": -0.35}}]}}, "precursor_on_a_layer_with_one_molecule_missing": {"W(110)": {"note": "These take the layer as given, though r²SCAN+rVV10 doesn't show it to stay at 250 or 400 or 550 °C.", "cell": "1.48 nm², with 111 atoms in the slab and its layer, 2×2 k-points and a cutoff of 570 eV", "not_searched": ["No further reaction was searched, since in the learned potential the precursor reacts freely with the face itself."], "whole_molecule": {"held_by": "bonding of its W to the face's W and bonding of its F to the face's W", "shortest_distances_Å": {"its F to the face's W": 2.07, "its W to the face's W": 2.57}, "height_of_its_W_above_the_undisturbed_layer's_highest_heavy_atom_Å": -1.4, "bader_charge_of_the_bound_molecule_e": -1.89, "binding_energy_eV": {"r²SCAN+rVV10": -2.96, "rev-vdW-DF2": -2.35, "optB88-vdW": -2.48, "spread": "0.61 eV (21%)"}, "vibrations": "estimated", "desorption": {"log10_prefactor_per_second_at_400_C": 17.7, "log10_rate_constant_per_second": {"r²SCAN+rVV10": [-10.2, -4.0, 0.0], "rev-vdW-DF2": [-4.3, 0.7, 3.8], "optB88-vdW": [-5.6, -0.4, 2.9], "spread": [5.9, 4.7, 3.8]}}}, "fastest_reaction_by_r²SCAN+rVV10_at_400_C": {"equation": "WF₆ → its products* (W–F parted)", "doubts": ["Some of these results are doubtful; see the notes after them."], "sort": "the reaction of a pose as DFT relaxed it", "reaction_energy_eV": {"r²SCAN+rVV10": -4.18, "rev-vdW-DF2": -3.49, "optB88-vdW": -3.59, "spread": "0.69 eV (17%)"}, "vibrations": "estimated", "notes_on_the_results": {"doubts": ["No barrier was found on the path to its product, so its rate is an upper limit.", "That nothing hinders its way from the gas is the learned potential's finding alone."]}}, "log10_rate_of_the_fastest_reaction_per_site_per_second": {"r²SCAN+rVV10": [4.1, 4.1, 4.0], "rev-vdW-DF2": [4.1, 4.1, 4.0], "optB88-vdW": [4.1, 4.1, 4.0], "spread": [0.0, 0.0, 0.0]}, "other_reactions": [{"equation": "WF₆ → WF₅* + F*, where the product has changes beyond this equation (1 more F parted from the W)", "doubts": ["Some of these results are doubtful; see the notes after them."], "r²SCAN+rVV10": {"top_eV": -2.43, "reaction_energy_eV": -4.53}, "notes_on_the_results": {"doubts": ["Other bonds changed too, or an inhibitor was pushed up, and the energies include that."]}}]}, "SiO₂": {"note": "These take the layer as given, though r²SCAN+rVV10 doesn't show it to stay at 550 °C.", "cell": "1.45 nm², with 135 atoms in the slab and its layer, 1×1 k-points and a cutoff of 570 eV", "whole_molecule": {"held_by": "no bond or hydrogen bond, going by distances", "height_of_its_W_above_the_undisturbed_layer's_highest_heavy_atom_Å": -1.2, "bader_charge_of_the_bound_molecule_e": -0.03, "binding_energy_eV": {"r²SCAN+rVV10": -0.45, "rev-vdW-DF2": -0.32, "optB88-vdW": -0.58, "HSE06-D3(BJ)": -0.53, "spread": "0.26 eV (58%)"}, "vibrations": "estimated", "desorption": {"log10_rate_constant_per_second": {"r²SCAN+rVV10": [12.5, "at once", "at once"], "rev-vdW-DF2": ["at once", "at once", "at once"], "optB88-vdW": [11.2, 12.2, 12.8], "HSE06-D3(BJ)": [11.7, 12.6, 13.1]}}}, "fastest_reaction_by_r²SCAN+rVV10_at_400_C": {"equation": "O–H* + WF₆ → O–WF₅* + HF", "sort": "exchange of its F with the face's O–H", "lengths_at_its_top_Å": {"O–H, parting": 1.17, "H–F, forming": 1.19, "W–O, forming": 1.94}, "barrier_eV": {"r²SCAN+rVV10": 0.86, "rev-vdW-DF2": 1.11, "optB88-vdW": 1.17, "HSE06-D3(BJ)": 1.13, "spread": "0.31 eV (36%)"}, "top_eV": {"r²SCAN+rVV10": 0.41, "rev-vdW-DF2": 0.79, "optB88-vdW": 0.58, "HSE06-D3(BJ)": 0.6, "spread": "0.38 eV (93%)"}, "reaction_energy_with_the_by_product_in_the_gas_eV": {"r²SCAN+rVV10": 0.41, "rev-vdW-DF2": 0.54, "optB88-vdW": 0.33, "HSE06-D3(BJ)": 0.32, "spread": "0.22 eV (54%)"}, "desorption_barrier_of_the_by_product_eV": {"r²SCAN+rVV10": 0.26, "rev-vdW-DF2": 0.02, "optB88-vdW": 0.05, "HSE06-D3(BJ)": -0.03, "spread": "0.29 eV (112%)"}, "vibrations": "calculated and from the clean face and estimated", "log10_prefactor_per_second_at_400_C": 11.2, "notes_on_the_results": {"doubts": ["The search met a form of the layer that lies 0.30 eV below the one that it was given, and its energies count from that."]}}, "log10_rate_of_the_fastest_reaction_per_site_per_second": {"r²SCAN+rVV10": [-4.6, -3.7, -3.1], "rev-vdW-DF2": [-8.3, -6.6, -5.5], "optB88-vdW": [-6.3, -5.0, -4.2], "HSE06-D3(BJ)": [-6.5, -5.2, -4.3], "spread": [3.7, 2.9, 2.4]}, "other_reactions": [{"equation": "WF₆ → WF₅* + F*", "doubts": ["Some of these results are doubtful; see the notes after them."], "r²SCAN+rVV10": {"top_eV": 1.25, "reaction_energy_eV": -0.84}, "notes_on_the_results": {"doubts": ["Its product is a neutral WHOF₅ with no bond to the face or the layer, which could desorb. That wasn't calculated, so its rate isn't that of anything's staying, and leaves out any escape before that product falls back.", "The search met a form of the layer that lies 0.30 eV below the one that it was given, and its energies count from that."]}}, {"equation": "O–[C₄H₁₂NSi]* + WF₆ → O–WF₅* + [C₄H₁₂NSi]F, where the inhibitor's group is in square brackets", "r²SCAN+rVV10": {"top_eV": 1.52, "reaction_energy_with_the_by_product_in_the_gas_eV": 0.08}, "notes_on_the_results": {"doubts": ["The search met a form of the layer that lies 0.30 eV below the one that it was given, and its energies count from that."]}}], "notes_on_the_results": {"doubts": ["The search met a form of the layer that lies 0.30 eV below the one that it was given, and its energies count from that."]}}}, "comparison": {"about": "These are calculated steps on ideal slabs, and no forecast of whether or where a film grows, even where the methods agree. A rule that we built on such steps called 22 of 50 published cases of selective deposition rightly (44%), where always saying “no selectivity” gets 25. What follows comes from the same states as the rates above. The precursor's uptake is how often an empty site gains it for at least a second. Where the bound molecule stays that long, every collision is assumed to count, less any that a calculated saddle before that state turns back. Otherwise it's the collisions times the chance of its likeliest reaction that leaves its central atom there. It has a range where a product can fall back or carry that atom off, or where the whole molecule, if it ignored its neighbours, would fill most sites but leaves within a second, as the further step that uses that state up takes a second or no time. Where r²SCAN+rVV10 has a by-product leave within that second, its calculated exit is the further step, and gives no range. By our own criterion the inhibitor stays where a lone molecule takes the layer's form within 100 s at 100 Pa, and then can't return to the gas within a second. A form that loses an H to a metal, or an acidic one to a bare metallic nitride's N or a metal's adsorbed O (whose hop to the metal is assumed), stays instead unless it's over 0.2 eV uphill in free energy, with that H adsorbed or gone as H₂ at 0.1 Pa, and always where we lack the H's energy. The layer is then taken to be complete, unless heat removes one of its molecules, or takes one over the top of a scission on a metal (other than a β hydrogen's), within a second, which may only thin it, and the precursor then has no rate. Nor has it where a form that wouldn't last crosses such a top, or loses one of two fragments other than H, sooner than it returns to the gas. Otherwise, where no form stays the surface is taken to be clean, though a few molecules may still break there, and where only another form does, whose layer wasn't calculated, the precursor has no rate. A layer is full by our own cut-off on what a further molecule gains, and a missing molecule's site is as it was before the inhibitor came. Further bonds, cross-links and reactions of a molecule's leftover ligands are left out, and only a few sorts of loss were searched. A form that has given off a by-product is assumed not to return, though on a hydroxylated oxide it might, by taking a neighbouring OH's proton.", "the_inhibitor's_fate": {"W(110)": {"note": "These leave out a possible way of decomposing, which wasn't searched.", "r²SCAN+rVV10": ["thins or decomposes", "thins or decomposes", "stays in another form"], "rev-vdW-DF2": ["thins or decomposes", "thins or decomposes", "stays in another form"], "optB88-vdW": ["thins or decomposes", "thins or decomposes", "stays in another form"]}, "SiO₂": {"r²SCAN+rVV10": ["stays", "stays", "thins or decomposes"], "rev-vdW-DF2": ["stays", "stays", "thins or decomposes"], "optB88-vdW": ["stays", "stays", "thins or decomposes"], "HSE06-D3(BJ)": ["stays", "stays", "thins or decomposes"], "ωB97M-V": ["stays", "stays", "thins or decomposes"]}}, "log10_of_the_precursor's_uptake_on_W(110)_over_that_on_SiO₂": {"without the inhibitor": {"r²SCAN+rVV10": [4.8, 4.9, 4.8], "rev-vdW-DF2": [7.2, 6.7, 6.3], "optB88-vdW": [6.3, 6.0, 5.8], "spread": [2.4, 1.8, 1.5]}}, "at_400_C": {"the inhibitor": "By r²SCAN+rVV10, on W(110) the inhibitor thins or decomposes, and on SiO₂ it stays. On W(110) heat breaks up a better-held molecule of the layer in very roughly 10^-7 s (C₄H₁₂NSi* → CH₃* + C₃H₉NSi*, +0.5 eV), though its fragments may rejoin. What that leaves can differ from the calculated gap. On SiO₂ heat removes a better-held molecule of the layer in very roughly 10^2 s (C₄H₁₂NOSi* + H* → C₄H₁₃NOSi, +2.5 eV), which may only thin it, as it's crowded. What that leaves can differ from the calculated gap. On SiO₂ one more molecule would still lower the free energy, by up to 0.5 eV, so a real layer may be denser, and may block better. On SiO₂ each of its molecules keeps a reactive group on its Si, whose further reactions are left out.", "without the inhibitor": "By r²SCAN+rVV10, on W(110) the precursor is taken up by reacting (WF₆ → WF₅* + F* (one of its paths)), at about 10^4 s⁻¹. On SiO₂ the precursor is taken up by reacting (O–H* + WF₆ → O–WF₅* + HF), at about 10^-1 s⁻¹. Its calculated uptake is at least tenfold faster on W(110) by all 3 methods."}}, "run_times": {"about": "Measured hours of all the calculations that this pair draws on, most of which other records share. A card is a GPU.", "programs": ["dft", "dft", "PET-MAD-S 1.6.0", "simple-dftd3 1.7"], "r²SCAN+rVV10": {"core_hours": 1761.63}, "rev-vdW-DF2": {"core_hours": 158.13}, "optB88-vdW": {"core_hours": 181.91}, "HSE06-D3(BJ)": {"core_hours": 48.96, "card_hours": 0.09}, "ωB97M-V": {"core_hours": 39.43, "card_hours": 0.13}, "searches, and other runs": {"core_hours": 590.05, "card_hours": 0.23}}}